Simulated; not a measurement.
{"series": "Bi on As's site in different crystals", "what_changes": "the host, in order of its band gap", "about": "These values are gathered from the members' own records, and the series may have further members that aren't given here. A pair of members is compared in the methods that have both. The methods disagree on it if two put it in opposite orders, each by more than any stated margin, and it's otherwise too close to tell if one is within that margin. Signs are counted likewise. A percentage is null where the mean size is within the margin. Agreement between methods doesn't show that they're right.", "quantities": [{"quantity": "the donor level, at which it stops being positive, in eV below the conduction-band bottom", "methods_and_checks": ["Each member is one guest atom in a supercell at one k-point, corrected for the cell's size, and usually by a larger cell in r²SCAN, which in narrow gaps has four. With VASP its structures were searched for in PBEsol and relaxed in r²SCAN, with rVV10 where that is named. The hybrids HSE06 and DD-RSH-CAM, in our DFT code, start mainly from those and from each other's, and r²SCAN's levels are set against HSE06's band edges, so the three aren't independent. Spin–orbit coupling is left out. Where an element has several sites, members may be on different ones. A value that isn't settled is left out, and the members' own records have further doubts. On 104 measured levels r²SCAN was 14% of the gap off on average, which passed our mark. It missed on 3d metals on a site and in Ge. On 105 measured levels HSE06 was 13% of the gap off on average, which passed our mark. It missed on 3d metals on a site, on interstitials and in Ge. On 98 measured levels DD-RSH-CAM was 16% of the gap off on average, which passed our mark. It missed on 3d metals on a site, on interstitials, in Ge, on single acceptors, on interstitial hydrogen and on 3d metals. The tests of the method as it's run here weren't blind: the calculation, and our rules for which values count, were refined after results on those cases had been seen, though nothing was fitted to them. In earlier blind tests against measurement, all three passed our mark on hydrogen and missed it on single donors, and r²SCAN passed it on 3d metals and missed it on single acceptors. A level in the gap is never negative, so the tally of signs says nothing here."], "members": [{"member": "InAs (F-43m)", "note": "None was found in r²SCAN+rVV10 and HSE06. None is counted, though there may be one, in DD-RSH-CAM."}, {"member": "As2Te3 (C2/m)", "note": "None was found in each method."}, {"member": "In3AlAs4 (P-43m)", "note": "None was found in each method."}, {"member": "As2Se3 (C2/m)", "note": "None was found in each method."}, {"member": "GaAs (F-43m)", "note": "None was found in r²SCAN and HSE06. None is counted, though there may be one, in DD-RSH-CAM."}, {"member": "Al2SbAs (P-4m2)", "note": "None was found in each method."}, {"member": "Ga7AlAs8 (F-43m)", "note": "None was found in each method."}, {"member": "Al4Sb3As (P-43m)", "note": "None was found in each method."}, {"member": "Ga3AlAs4 (P-43m)", "note": "None was found in each method."}, {"member": "BAs (F-43m)", "note": "None was found in each method."}, {"member": "Al8SbAs7 (F-43m)", "note": "None was found in each method."}, {"member": "GaAlAs2 (P-4m2)", "note": "None was found in r²SCAN and HSE06. None is counted, though there may be one, in DD-RSH-CAM."}, {"member": "As2Se3 (P2_1/c)", "note": "None was found in r²SCAN+rVV10 and HSE06. It isn't settled in DD-RSH-CAM."}, {"member": "AlAs (F-43m)", "note": "None is counted, though there may be one, in r²SCAN. It has no larger supercell.", "HSE06": 2.0, "DD-RSH-CAM": 2.04}, {"member": "InAl3As4 (P-43m)", "note": "None was found in HSE06 and DD-RSH-CAM. It has no larger supercell.", "r²SCAN": 2.12}]}, {"quantity": "formation energy from the elements at 0 K, with the Fermi level in mid-gap, in eV", "methods_and_checks": ["The guest comes from its element at 0 K, and any atom that it replaces returns to its own, so no compound limits their chemical potentials. The Fermi level is in the middle of HSE06's gap, and each method has its own lowest charge there. The elements have r²SCAN's structures and magnetic orders in each method, but for weak moments and moves worth under 0.05 eV, and any change that r²SCAN found in a larger supercell is added in each. Unless it's noted otherwise, the r²SCAN and rev-vdW-DF2 values are VASP's, shifted by our DFT code's difference from it on single points in r²SCAN. The HSE06 value comes from the same code and supercells as its levels, with no dispersion forces. The rev-vdW-DF2 value comes from single points in VASP on r²SCAN's structures and spins, at each charge within 0.5 eV of the lowest in r²SCAN. HSE06's and rev-vdW-DF2's formation energies haven't been checked against measurements."], "members": [{"member": "InAs (F-43m)", "r²SCAN+rVV10": 0.97, "HSE06": 0.97, "rev-vdW-DF2": 0.99}, {"member": "As2Te3 (C2/m)", "r²SCAN+rVV10": -0.51, "HSE06": -0.52, "rev-vdW-DF2": -0.38}, {"member": "In3AlAs4 (P-43m)", "r²SCAN+rVV10": 1.14, "HSE06": 1.14, "rev-vdW-DF2": 1.16}, {"member": "As2Se3 (C2/m)", "r²SCAN+rVV10": -0.67, "HSE06": -0.6, "rev-vdW-DF2": -0.45}, {"member": "GaAs (F-43m)", "r²SCAN": 1.35, "HSE06": 1.34, "rev-vdW-DF2": 1.37}, {"member": "Al2SbAs (P-4m2)", "r²SCAN+rVV10": 1.24, "HSE06": 1.2, "rev-vdW-DF2": 1.26}, {"member": "Ga7AlAs8 (F-43m)", "r²SCAN": 1.34, "HSE06": 1.33, "rev-vdW-DF2": 1.35}, {"member": "Al4Sb3As (P-43m)", "r²SCAN+rVV10": 1.09, "HSE06": 1.05, "rev-vdW-DF2": 1.12}, {"member": "Ga3AlAs4 (P-43m)", "r²SCAN": 1.44, "HSE06": 1.41, "rev-vdW-DF2": 1.45}, {"member": "BAs (F-43m)", "r²SCAN": 2.63, "HSE06": 2.53, "rev-vdW-DF2": 2.6}, {"member": "Al8SbAs7 (F-43m)", "r²SCAN": 1.53, "HSE06": 1.46, "rev-vdW-DF2": 1.53}, {"member": "GaAlAs2 (P-4m2)", "r²SCAN": 1.52, "HSE06": 1.47, "rev-vdW-DF2": 1.52}, {"member": "As2Se3 (P2_1/c)", "r²SCAN+rVV10": -0.39, "HSE06": -0.28, "rev-vdW-DF2": -0.31}, {"member": "AlAs (F-43m)", "note": "It has no larger supercell.", "r²SCAN": 1.79, "HSE06": 1.7, "rev-vdW-DF2": 1.77}, {"member": "InAl3As4 (P-43m)", "note": "It has no larger supercell.", "r²SCAN": 1.5, "HSE06": 1.42, "rev-vdW-DF2": 1.48}], "agreement": {"margin": 0.1, "all methods": {"on_each_member's_sign": {"agree": 15, "disagree": 0}, "on_each_pair's_order": {"agree": 88, "disagree": 0, "too_close_to_tell": 17}}, "rev-vdW-DF2 against HSE06": {"on_each_member's_sign": {"agree": 15, "disagree": 0}, "on_each_pair's_order": {"agree": 88, "disagree": 0, "too_close_to_tell": 17}, "mean_difference": 0.056, "mean_absolute_difference_as_percent_of_the_mean_size": 4.9, "mean_absolute_difference_in_changes_between_members_as_percent_of_their_mean_size": 5.5}, "r²SCAN against HSE06": {"on_each_member's_sign": {"agree": 8, "disagree": 0}, "on_each_pair's_order": {"agree": 17, "disagree": 0, "too_close_to_tell": 11}, "mean_difference": 0.055, "mean_absolute_difference_as_percent_of_the_mean_size": 3.5, "mean_absolute_difference_in_changes_between_members_as_percent_of_their_mean_size": 11.5}, "r²SCAN+rVV10 against HSE06": {"on_each_member's_sign": {"agree": 7, "disagree": 0}, "on_each_pair's_order": {"agree": 17, "disagree": 0, "too_close_to_tell": 4}, "mean_difference": -0.0129, "mean_absolute_difference_as_percent_of_the_mean_size": 4.7, "mean_absolute_difference_in_changes_between_members_as_percent_of_their_mean_size": 6.8}}}]}